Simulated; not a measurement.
{"formula": "Ba3AuGa", "space_group": "C2/m", "property": "relaxed structure and formation energy", "method": {"name": "r²SCAN", "program": "dft", "known_error": "On alloys and other crystals with few anions or none in our tests, it missed measured formation enthalpies by 0.05 eV per atom and volumes by 1.5% on average. Its competing phases and elements may have used any of our builds. Put on one zero, their energies agreed within 0.13 meV per atom in nine of ten, but about one magnetic run in fifty ended in another state."}, "notes": ["A learned potential took the relaxation's first steps, and DFT finished it. No distortion of lower symmetry was looked for, except any that an order of spins or orbitals brings, so the crystal may be unstable against one.", "The values with spin–orbit coupling rest on a further run, with no atom moved and the spins started along c. All the others leave it out.", "The hull is built from a list of measured and predicted phases of these elements, in the same method. Most of those were relaxed by a learned potential and then loosely by DFT, which in a few left the potential's cell as it was.", "In our tests the cohesive energies of 22 transition metals missed by 0.4 eV per atom on average, and a compound carries its elements' errors in proportion.", "The states at the Fermi level are averaged over about 0.1 eV.", "A label such as Ba1 counts that element's sites, in the structure's order.", "The formation energy is relative to bcc Ba, fcc Au and α-Ga.", "Our list of phases has no other structure of this formula, so none was compared."], "caution": "Some of these results are doubtful; see the notes after them.", "values": {"formation_energy_eV_per_atom": -0.475, "energy_above_hull_meV_per_atom": 60, "cohesive_energy_eV_per_atom": 2.95, "band_gap_eV": 0.0, "states_at_fermi_level_per_eV_per_atom": 0.87, "unenhanced_sommerfeld_coefficient_mJ_per_K2_per_mol_of_atoms": 2.06, "density_g_per_cm3": 5.28, "volume_Å3_per_atom": 42.69, "magnetic_order": "ferromagnetic", "kind_of_order_is_decided_in_this_method": false, "net_moment_μB_per_formula_unit": 0.2, "formation_energy_with_spin_orbit_eV_per_atom": -0.475, "band_gap_with_spin_orbit_eV": 0.0, "dimensions_of_bonding": 3, "is_polar": false, "nearest_neighbours_Å": {"Ga–Ga": 2.54, "Ba–Au": 3.32, "Ba–Ga": 3.37}, "neighbours": {"Ba1": "4 Au (2 at 3.32 and 2 at 3.46 Å) and 2 Ba at 3.99 and 4.12 Å", "Ba2": "3 Ga (2 at 3.46 and 1 at 3.51 Å), 2 Au at 3.53 Å and 5 Ba (1 at 4.12, 2 at 4.35 and 2 at 4.36 Å)", "Ba3": "1 Au at 3.37 Å, 3 Ga (2 at 3.37 and 1 at 3.39 Å) and 5 Ba (1 at 4.20, 2 at 4.35 and 2 at 4.36 Å)", "Au": "7 Ba at 3.32 to 3.53 Å and 1 Au at 3.34 Å", "Ga": "2 Ga at 2.54 Å (118° apart) and 6 Ba at 3.37 to 3.51 Å"}, "lowest_mixture_of_other_formulas": [{"formula": "Ba2Au", "space_group": "Fd-3m", "share_of_atoms": 0.429, "formation_energy_eV_per_atom": -0.562, "structure_is_from": "Alexandria"}, {"formula": "Ba8Ga7", "space_group": "P2_13", "share_of_atoms": 0.429, "formation_energy_eV_per_atom": -0.468, "structure_is_from": "the Materials Project"}, {"formula": "Ba3Au2", "space_group": "R-3", "share_of_atoms": 0.143, "formation_energy_eV_per_atom": -0.657, "structure_is_from": "the Materials Project"}], "energy_above_that_mixture_meV_per_atom": 60}, "structure": {"cell": {"a": 19.775, "b": 4.348, "c": 10.096, "beta": 100.38}, "sites": [["Ba", "4i", 0.0597, 0, 0.3604], ["Ba", "4i", 0.2153, 0, 0.6927], ["Ba", "4i", 0.4012, 0, 0.0483], ["Au", "4i", 0.427, 0, 0.3872], ["Ga", "4i", 0.2291, 0, 0.0439]], "relaxed_in": "r²SCAN", "before_relaxation": {"source": "a calculated one from the Alexandria database", "space_group": "C2/m", "cell": {"a": 19.517, "b": 4.429, "c": 9.904, "beta": 98.06}, "sites": [["Ba", "4i", 0.0593, 0, 0.3483], ["Ba", "4i", 0.2183, 0, 0.6885], ["Ba", "4i", 0.4001, 0, 0.0506], ["Au", "4i", 0.4243, 0, 0.3946], ["Ga", "4i", 0.2265, 0, 0.0498]]}}, "notes_on_the_results": {"notes": ["The magnetic order is undecided, since a rougher run with opposed spins, which are slight within the atomic spheres, ended near or below parallel spins and wasn't followed up. DFT often gives a metal weak moments that the real one lacks, so this one's may not be real.", "Its states at the Fermi level have no value with spin–orbit coupling, since the ground state and the further runs with it and without it don't all have the same net moment, which may or may not be the coupling's doing."]}, "run_times": {"relaxation_and_ground_state": ["The learned potential PET-MAD, first guess at the structure, which DFT may not use (10 atoms): 13 s on 4 vCPUs (Intel Xeon).", "r²SCAN single point, 2 runs (10 atoms): 15 s (96 k-points, light settings) and 45 s (25 k-points, spin-polarised) on 4 vCPUs.", "r²SCAN single point, 8 runs (10 atoms, 96 k-points, spin-polarised, light settings): 11 to 35 s each on 16 vCPUs (AMD EPYC), summing to 3.0 min.", "r²SCAN relaxation, 6 runs (10 atoms): from 22 s (108 k-points, 7 steps) to 98 s (108 k-points, spin-polarised, 10 steps) on 16 vCPUs, summing to 5.0 min.", "r²SCAN single point with band energies (10 atoms, 240 k-points, bands at 177 k-points, spin-polarised): 74 s on 16 vCPUs (AMD EPYC).", "r²SCAN single point with density of states (10 atoms, 60 k-points, 480-point k-mesh for the density of states, spin-polarised): 1.9 min on 16 vCPUs (Intel Xeon).", "r²SCAN+SOC single point with density of states (10 atoms, 60 k-points, 480-point k-mesh for the density of states): 3.1 min on 16 vCPUs (AMD EPYC).", "Together these used 3.9 vCPU-hours."]}}